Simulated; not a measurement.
{"formula": "Na3Si17", "space_group": "Fd-3m", "property": "sound speeds, the Debye temperature, and rough estimates of the thermal conductivity", "method": {"name": "Christoffel's equation for sound, starting from the crystal as relaxed in MS2", "program": "VASP 6.6.1", "run_in": "MS2", "by_quantity": ["Debye temperature, longitudinal speed of sound, transverse speed of sound: MS2, from the elastic constants"], "in_general": "The elastic constants, from strained cells in the ground state's own method, give the speeds and the Debye temperature. Cahill's model gives the conductivity of a glass, and Slack's formula a rough one for the crystal, with no scattering calculated and the anharmonicity guessed from Poisson's ratio. In our test on 51 measured crystals, with r²SCAN's elastic constants, Slack's was typically off by a factor of 2.6, either way. The ground state's own program gives the stresses. Our own scripts fit the elastic constants to them, and apply the published formulas."}, "caution": "Some of these results are doubtful; see the notes after them.", "values": {"longitudinal_sound_speed_of_a_polycrystal_in_km/s": 8.3, "shear_sound_speed_of_a_polycrystal_in_km/s": 4.81, "Debye_mean_of_the_sound_speeds_in_km/s": 5.34, "highest_sound_speed_in_any_direction_in_km/s": 8.3, "lowest_sound_speed_in_any_direction_in_km/s": 4.81, "acoustic_impedance_of_a_polycrystal_in_MRayl": 19.1, "Debye_temperature_from_the_elastic_constants_in_K": 588, "least_lattice_thermal_conductivity_at_300_K_by_Cahill's_model_in_W/(m_K)": 1.09, "lattice_thermal_conductivity_at_300_K_by_Slack's_formula_in_W/(m_K)": null}, "structure": {"origin_choice": 2, "cell": {"a": 14.67}, "sites": [["Na", "8a", 0.125, 0.125, 0.125], ["Na", "16d", 0.5, 0.5, 0.5], ["Si", "8b", 0.375, 0.375, 0.375], ["Si", "32e", 0.2823, 0.2823, 0.2823], ["Si", "96g", 0.0674, 0.0674, 0.8711]], "relaxed_in": "MS2", "starting_structure": "a measured one from the Crystallography Open Database"}, "notes_on_the_results": {"notes": ["Sound, from the elastic constants by VASP's MS2: in a polycrystal 8.30 km/s lengthwise and 4.81 in shear, from a bulk modulus of 87.2 GPa, a shear modulus of 53.3 GPa and a density of 2.30 g/cm³. Its acoustic impedance is 19.1 MRayl.", "The three waves' speeds in km/s are 8.29, 4.82 and 4.82 along a. Over all directions they range from 4.81 to 8.30.", "Debye temperature: 588 K, from a mean speed of 5.34 km/s, which is over the single crystal's directions and weights the slowest waves most.", "Cahill's model gives 1.09 W/(m K) at 300 K for the conductivity that its lattice would have as a glass, which is roughly the least that it could have.", "In MS2 it is a metal, whose electrons carry and scatter heat, so Slack's estimate is left out.", "A strain moves atoms by up to 0.24 Å, so a constant may depend on the strain's size."]}, "run_times": {"this_calculation": ["The learned potential PET-OMat, finite-difference Hessian to precondition DFT's relaxation, 3 runs (40 atoms): 11 to 17 s each on 4 vCPUs (AMD EPYC), summing to 45 s.", "VASP, MS2 relaxation in a fixed cell for the elastic constants, 2 runs (40 atoms, 6×6×6 k-mesh): 46 min (5 steps) and 1.7 h (11 steps) on 32 vCPUs (AMD EPYC).", "VASP, MS2 relaxation in a fixed cell for the elastic constants (40 atoms, 6×6×6 k-mesh, 2 steps): 19 min on 16 vCPUs (AMD EPYC).", "VASP, MS2 single point for the elastic constants (40 atoms, 6×6×6 k-mesh): 8.8 min on 16 vCPUs (AMD EPYC).", "Together these used 87 vCPU-hours."]}}